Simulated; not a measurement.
{"formula": "Y5NiCu4", "space_group": "P4/mmm", "property": "electric field gradients and quadrupole couplings", "method": {"name": "r²SCAN", "program": "our DFT code", "known_error": "In our tests on 74 crystals, 83 quadrupole couplings of various elements lay typically 10% from the measured ones, and within 25% four times in five, though small ones can be far off."}, "notes": ["The gradients are for atoms at rest. Vzz is the tensor's principal value of largest size. A coupling is the size of eQVzz/h, for the isotope's tabulated quadrupole moment Q (Stone, IAEA, INDC(NDS)-0833, 2021). A site's number counts its element's sites in the structure's order.", "The gradient at Ni is less sure than the known error says. In our repeats of gradients over 0.3 × 10²¹ V/m² that passed our other checks, our DFT code's and VASP's sizes differed by over a quarter at 17 of 48 sites of Ni and 12 of 44 of Ir, against 4% of all others."], "caution": "Some of these results are doubtful; see the notes after them.", "structure": {"cell": {"a": 3.439, "c": 17.271}, "sites": [["Y", "1a", 0, 0, 0], ["Y", "2g", 0, 0, 0.2019], ["Y", "2g", 0, 0, 0.4044], ["Ni", "1d", 0.5, 0.5, 0.5], ["Cu", "2h", 0.5, 0.5, 0.1002], ["Cu", "2h", 0.5, 0.5, 0.303]], "relaxed_in": "r²SCAN", "starting_structure": "a calculated one from the Alexandria database"}, "values": {"sites": {"Y1": {"Vzz_1e21_V_per_m2": -0.14, "asymmetry": 0.0}, "Y2": {"Vzz_1e21_V_per_m2": -0.99, "asymmetry": 0.0}, "Y3": {"Vzz_1e21_V_per_m2": 0.73, "asymmetry": 0.0}, "Ni": {"Vzz_1e21_V_per_m2": 0.27, "asymmetry": 0.0, "isotope": "61Ni", "quadrupole_coupling_size_MHz": 1.05, "highest_NQR_line_MHz": 0.524}, "Cu1": {"Vzz_1e21_V_per_m2": -0.11, "asymmetry": 0.0, "Vzz_axis": "along c", "isotope": "63Cu", "quadrupole_coupling_size_MHz": 0.561, "highest_NQR_line_MHz": 0.281}, "Cu2": {"Vzz_1e21_V_per_m2": 0.03}}}, "ground_state": {"method": "r²SCAN", "program": "our DFT code", "energy_above_hull_meV_per_atom": 36, "magnetic_order": "none"}, "notes_on_the_results": {"notes": ["By Löwdin's projections, Cu1's d orbitals hold 9.70 electrons, and dxy + dx²−y² − (dxz + dyz)/2 − dz² is 0.00, with z along the axis of Vzz; Cu2's d orbitals hold 9.70 electrons, and dxy + dx²−y² − (dxz + dyz)/2 − dz² is 0.00, with z along the axis of Vzz. These counts move charge from anions to cations, so they compare only between sites with like neighbours, and to about 0.03 electron. A positive imbalance makes Vzz more positive, but uneven p orbitals, which aren't counted, often outweigh it.", "At Y1, Y2, Y3 and Ni, a coarser mesh of k-points may change the gradient by up to a quarter, or by 0.04 × 10²¹ V/m² where it is small.", "At Cu2 the asymmetry comes out as 0.00, with Vzz along c, and 63Cu's coupling and highest NQR line as 0.138 and 0.069 MHz. Only Vzz is given as a value, and it shows only that the gradient is near zero, since in a metal so small a one may be mostly the k-mesh's noise."]}, "run_times": {"this_property": ["Our DFT code, r²SCAN single point with electric field gradients (10 atoms, 1,944 k-points): 21 s on 16 vCPUs (AMD EPYC).", "Our DFT code, r²SCAN single point with electric field gradients (10 atoms, 900 k-points): 67 s on 4 vCPUs (Intel Xeon).", "Our DFT code, r²SCAN single point (10 atoms, 392 k-points): 52 s on 4 vCPUs (Intel Xeon).", "Together these used 14 vCPU-minutes."]}}